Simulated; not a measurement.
{"formula": "LuMoO4Cl", "space_group": "P-1", "property": "lattice thermal conductivity", "of": {"temperature_K": 600}, "method": {"name": "the phonons' Boltzmann equation with three-phonon, four-phonon and isotope scattering, and wave-like tunnelling between branches, on forces from r²SCAN", "program": "The DFT code, phono3py 4.13 and FourPhonon 1.3, with our own scripts for the force constants", "known_error": "In our test of r²SCAN near 300 K on 7 crystals with such strongly damped phonons, it was typically a factor of 1.4 from the measured value, and mostly too low."}, "notes": ["The crystal is taken as perfectly ordered, and any mixing of its elements on one kind of site, as in a solid solution, would usually lower the conductivity, and greatly if their masses differ widely.", "The conductivity is a mean over directions, for the perfect lattice as it is at 0 K, whether or not that survives to this temperature.", "The force constants were fitted to the forces in 142 randomly displaced supercells, with Born charges found by perturbation theory with r²SCAN.", "The strongest bonds set the cubic forces' share, which says little of a loosely held atom.", "The carriers' medians are weighted by the heat that each mode carries, and that of the free path needn't be the product of the other two. These medians follow whichever modes still carry the heat, so more scattering can raise them.", "Branches are counted from the lowest at each wavevector.", "The phonons' mesh has 567 wavevectors, and a listed mode's share of the heat is that of all its equivalent wavevectors together. The modes nearest Γ also stand for the longer waves that the mesh misses, so their shares, and those of the lowest frequencies, depend on the mesh. The four-phonon rates are sampled at random, so the lifetime and share of a mode that is scattered mostly that way can be far off.", "Tunnelling between branches is in the conductivity, and is left out of the shares of the heat and of the medians.", "An element's sites are numbered in the order in which the structure lists them.", "Wavevectors q are in the reciprocal axes of the conventional cell.", "The remaining notes are on the crystal's structure and ground state.", "In a wide-gap oxide of Ti, V, Nb, Ta, Mo or W, the gap in r²SCAN is typically 0 to 15% below the measured edge of absorption, by our tests."], "caution": "Some of these results are doubtful; see the notes after them.", "structure": {"cell": {"a": 5.879, "b": 6.468, "c": 6.848, "alpha": 73.78, "beta": 77.56, "gamma": 70.9}, "sites": [["Lu", "2i", 0.2414, 0.2, 0.3693], ["Mo", "2i", 0.3799, 0.3554, 0.7667], ["O", "2i", 0.0941, 0.5207, 0.6954], ["O", "2i", 0.3537, 0.2483, 0.0318], ["O", "2i", 0.4206, 0.4774, 0.3011], ["O", "2i", 0.4789, 0.1325, 0.6281], ["Cl", "2i", 0.007, 0.0282, 0.7297]], "relaxed_in": "r²SCAN", "starting_structure": "a calculated one from the Materials Project"}, "values": {"conductivity_W_per_m_K": 1.5, "conductivity_by_axis_W_per_m_K": {"a": 1.4, "b": 1.6, "c": 1.5}, "principal_conductivities_W_per_m_K": [1.4, 1.4, 1.7], "isotopically_pure_conductivity_W_per_m_K": 1.5, "conductivity_in_100_nm_grains_W_per_m_K": 1.4, "conductivity_by_axis_within_one_100_nm_grain_W_per_m_K": {"a": 1.3, "b": 1.4, "c": 1.4}, "frequency_below_which_heat_is_carried_in_100_nm_grains_cm-1": {"50%": 52, "90%": 327}, "percent_of_heat_by_the_lowest_three_branches_in_100_nm_grains": 69, "lattice_thermal_diffusivity_mm2_per_s": 0.67, "isochoric_heat_capacity_MJ_per_m3_K": 2.29, "heat_carriers": {"median_free_path_nm": 9.2, "median_speed_km_per_s": 2.4, "median_lifetime_ps": 3.4, "percent_of_heat_capacity_that_carries_half_the_heat": 0.98}, "frequency_below_which_heat_is_carried_cm-1": {"50%": 45, "90%": 292}, "percent_of_heat_by_frequency_cm-1": {"0 to 100": 77, "100 to 200": 10, "200 to 300": 4, "300 to 400": 2, "400 to 500": 0, "500 to 600": 0, "600 to 700": 0, "700 to 800": 2, "800 to 900": 3, "over 900": 2}, "percent_of_heat_by_branch": {"1": 25, "2": 30, "3": 18, "4": 2, "5": 1, "6": 1, "7 to 42": 23}, "modes_that_carry_the_most_heat": [{"branch": 2, "at": "q = (0, 1/9, 0)", "equivalent_wavevectors": 2, "frequency_cm-1": 19, "speed_km_per_s": 3.7, "lifetime_ps": 20, "percent_of_heat": 2.4}, {"branch": 2, "at": "q = (1/9, 0, 0)", "equivalent_wavevectors": 2, "frequency_cm-1": 22, "speed_km_per_s": 3.4, "lifetime_ps": 18, "percent_of_heat": 2.0}, {"branch": 3, "at": "q = (0, 1/9, 0)", "equivalent_wavevectors": 2, "frequency_cm-1": 32, "speed_km_per_s": 5.1, "lifetime_ps": 8.6, "percent_of_heat": 2.0}, {"branch": 2, "at": "q = (0, 0, 1/7)", "equivalent_wavevectors": 2, "frequency_cm-1": 19, "speed_km_per_s": 2.6, "lifetime_ps": 26, "percent_of_heat": 1.9}, {"branch": 3, "at": "q = (1/9, 0, 0)", "equivalent_wavevectors": 2, "frequency_cm-1": 30, "speed_km_per_s": 4.4, "lifetime_ps": 8.2, "percent_of_heat": 1.6}, {"branch": 1, "at": "q = (0, 1/9, 0)", "equivalent_wavevectors": 2, "frequency_cm-1": 14, "speed_km_per_s": 2.4, "lifetime_ps": 28, "percent_of_heat": 1.4}, {"branch": 1, "at": "q = (0, 0, 1/7)", "equivalent_wavevectors": 2, "frequency_cm-1": 14, "speed_km_per_s": 2.2, "lifetime_ps": 27, "percent_of_heat": 1.4}, {"branch": 3, "at": "q = (1/9, 1/9, 0)", "equivalent_wavevectors": 2, "frequency_cm-1": 41, "speed_km_per_s": 5.1, "lifetime_ps": 5.8, "percent_of_heat": 1.4}], "heat_capacity_weighted_anharmonic_linewidth_percent_of_frequency": 6.2, "cubic_forces_at_classical_thermal_displacements_percent_of_harmonic": 20, "four_phonon_percent_of_heat_carrying_phonons_scattering": 24, "tunnelling_percent_of_conductivity": 26}, "ground_state": {"method": "r²SCAN", "program": "dft", "energy_above_hull_meV_per_atom": 0, "magnetic_order": "none"}, "notes_on_the_results": {"notes": ["The direction of the lowest principal value lies 15° from a.", "The conductivity would be 29% higher without four-phonon scattering, and unchanged in the relaxation-time approximation.", "Our own correction for the longest sound waves, which phono3py's mesh samples poorly, gives 10% of the conductivity.", "The grains' walls are taken to scatter every phonon. The conductivity in grains includes 0.40 W/(m K) of tunnelling, which was calculated again with the walls' scattering added to the modes' widths. The values by axis within one grain include tunnelling.", "Tunnelling isn't calculated again for the mean values without four-phonon scattering and with one isotope of each element, but is held at 0.40 W/(m K).", "By the fitted force constants, the lowest optical mode at Γ is 63 cm⁻¹, with 42% of its kinetic energy on Cl, 37% on Lu and 17% on O (11% on O1); and the lowest mode of the waves that double the cell, at q = (0, 0, 1/2), is 40 cm⁻¹, with 50% of its kinetic energy on Lu, 20% on Mo, 16% on Cl and 15% on O. Under 40 cm⁻¹ the fit can be off by tens of cm⁻¹, and can hide a weak instability. A mode can be low because its atoms are heavy, so these shares needn't show which atom is held most loosely.", "At 600 K its phonons are strongly damped. Heat then also shifts their frequencies, which is left out, and can change the value by a third or more.", "A separate calculation of its harmonic spectrum, by frozen waves, found no imaginary mode at its own wavevectors."]}, "run_times": {"this_property": ["Drawing of randomly displaced supercells: 1 s on 4 vCPUs (AMD EPYC).", "r²SCAN single point, 68 runs: from 14 s (42 atoms, 4 k-points) to 30 s (56 atoms, 4 k-points) on 4 vCPUs (AMD EPYC), summing to 27 min.", "r²SCAN single point, 78 runs: from 11 s (42 atoms, 12 k-points) to 28 s (70 atoms, 2×2×2 k-mesh) on 16 vCPUs, summing to 20 min.", "r²SCAN DFPT permittivity and Born charges with their ground state (14 atoms, 48 k-points, further k-points of its own for the field's response): 19 s on 16 vCPUs (AMD EPYC).", "phono3py and FourPhonon, phonon Boltzmann transport with three-phonon scattering and randomly sampled four-phonon processes, after a fit of force constants to given forces (14 atoms, 567 three-phonon q-points): 12 min on 16 vCPUs (AMD EPYC).", "Together these used 10 vCPU-hours."]}}